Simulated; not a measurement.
{"formula": "K2AcNpO6", "space_group": "P2_1/c", "property": "relaxed structure and formation energy", "method": {"name": "r²SCAN", "program": "dft", "known_error": "On compounds of Pa to Cm in our tests, with or without rVV10, it missed over 50 measured formation enthalpies by 0.07 to 0.08 eV per atom and 147 volumes by 2.2% on average."}, "notes": ["A learned potential took the relaxation's first steps, and DFT finished it. No distortion of lower symmetry was looked for, except any that an order of spins or orbitals brings, so the crystal may be unstable against one.", "The values with spin–orbit coupling rest on a further run, with no atom moved. All the others leave it out. With Pa to Cm we haven't tested the coupling's effect on the formation energy against measurement, and it can differ much between functionals and between programs.", "The hull is built from a list of measured and predicted phases of these elements, in the same method. Most of those were relaxed by a learned potential and then loosely by DFT, which in a few left the potential's cell as it was.", "In our tests the cohesive energies of Th to Cm missed by up to 1 eV per atom.", "A label such as O1 counts that element's sites, in the structure's order.", "The formation energy is relative to bcc K, fcc Ac, α-Np and O₂ molecules.", "Our list of phases has no other structure of this formula, so none was compared.", "Actinium and neptunium have no stable isotopes, so this crystal is radioactive.", "Where empty 5f levels set the gap, that in r²SCAN can be far narrower than a hybrid functional's, and we haven't tested it against measurement.", "With spin–orbit coupling a gap in r²SCAN is usually too narrow, so it needn't be nearer the real one than the gap without."], "structure": {"cell": {"a": 6.25, "b": 6.258, "c": 10.816, "beta": 125.13}, "sites": [["K", "4e", 0.2542, 0.0201, 0.7504], ["Ac", "2a", 0, 0, 0], ["Np", "2d", 0.5, 0, 0.5], ["O", "4e", 0.2148, 0.013, 0.2762], ["O", "4e", 0.2759, 0.6935, 0.0307], ["O", "4e", 0.3423, 0.2435, 0.033]], "relaxed_in": "r²SCAN", "before_relaxation": {"source": "a calculated one from the Alexandria database", "space_group": "P2_1/c", "cell": {"a": 6.303, "b": 6.315, "c": 10.912, "beta": 125.16}, "sites": [["K", "4e", 0.2525, 0.0147, 0.7499], ["Ac", "2a", 0, 0, 0], ["Np", "2d", 0.5, 0, 0.5], ["O", "4e", 0.2211, 0.0108, 0.2752], ["O", "4e", 0.2747, 0.6981, 0.0266], ["O", "4e", 0.3329, 0.2472, 0.0292]]}}, "values": {"formation_energy_eV_per_atom": -2.805, "energy_above_hull_meV_per_atom": 27, "cohesive_energy_eV_per_atom": 5.47, "band_gap_eV": 1.3, "gap_is_direct": true, "least_direct_gap_eV": 1.3, "density_g_per_cm3": 6.13, "volume_Å3_per_atom": 17.3, "magnetic_order": "none", "formation_energy_with_spin_orbit_eV_per_atom": -2.845, "band_gap_with_spin_orbit_eV": 0.82, "least_direct_gap_with_spin_orbit_eV": 0.84, "dimensions_of_bonding": 3, "is_polar": false, "nearest_neighbours_Å": {"Np–O": 2.02, "Ac–O": 2.47, "K–O": 2.78}, "neighbours": {"K": "9 O at 2.78 to 3.37 Å [2 more O at 3.50 to 3.59 Å]", "Ac": "6 O (4 at 2.47 and 2 at 2.48 Å) [AcO₆ octahedron]", "Np": "6 O at 2.02 Å [NpO₆ octahedron]", "O1": "1 Np at 2.02 Å, 1 Ac at 2.47 Å and 3 K (1 at 2.78, 1 at 2.96 and 1 at 3.37 Å)", "O2": "1 Np at 2.02 Å, 1 Ac at 2.47 Å and 3 K (1 at 2.80, 1 at 3.07 and 1 at 3.13 Å)", "O3": "1 Np at 2.02 Å, 1 Ac at 2.48 Å and 3 K (1 at 2.79, 1 at 3.08 and 1 at 3.11 Å)"}, "shortest_distances_of_other_pairs_Å": {"K–Np": 3.73, "K–Ac": 3.73}, "lowest_mixture_of_other_formulas": [{"formula": "K2NpO4", "space_group": "I4/mmm", "share_of_atoms": 0.7, "formation_energy_eV_per_atom": -2.722, "structure_is_from": "the Materials Project"}, {"formula": "Ac2O2(O2)", "space_group": "C2/m", "share_of_atoms": 0.3, "formation_energy_eV_per_atom": -3.087, "structure_is_by_analogy": true}], "energy_above_that_mixture_meV_per_atom": 27}, "notes_on_the_results": {"notes": ["Through its 6 O, Ac shares corners with 6 Np. Through its 6 O, Np shares corners with 6 Ac. That count leaves out K.", "The relaxed crystal is itself among the listed phases, one from Alexandria.", "No moments survive from a start with parallel spins.", "The band gap is direct, at Γ."]}, "run_times": {"relaxation_and_ground_state": ["The learned potential PET-OMat, first guess at the structure, which DFT may not use (20 atoms): 10 s on 4 vCPUs (AMD EPYC).", "r²SCAN single point, 2 runs (20 atoms): 11 s (24 k-points) and 55 s (36 k-points, spin-polarised) on 4 vCPUs.", "r²SCAN single point, 2 runs (20 atoms): 11 s (120 k-points) and 61 s (36 k-points, spin-polarised) on 16 vCPUs.", "r²SCAN relaxation (20 atoms, 36 k-points, 6 steps): 65 s on 16 vCPUs (Intel Xeon).", "r²SCAN single point with band energies (20 atoms, 36 k-points, bands at 84 k-points): 14 s on 16 vCPUs (AMD EPYC).", "r²SCAN single point with band energies (20 atoms, 36 k-points, bands at 5 k-points): 15 s on 4 vCPUs (AMD EPYC).", "r²SCAN+SOC single point with band energies, 2 runs (20 atoms, 24 k-points): 43 s (bands at 11 k-points) and 18 min (with a search for the band edges over many further k-points) on 16 vCPUs.", "Together these used 5.9 vCPU-hours."]}}